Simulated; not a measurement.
{"formula": "Sc11Nb3O24", "space_group": "P1", "property": "point defect", "of": {"defect": "Zr on Sc's site", "site": ["Sc", "1a", 0.1776, 0.3567, 0.8835]}, "method": {"name": "r²SCAN supercell at one k-point, searched from several starting structures in PBEsol, corrected for its size, and set against HSE06's band edges", "program": "VASP 6.6.1, with our DFT code for the band edges and the permittivity, and pydefect 0.10.1 for the correction"}, "notes": ["Charges from +1 to −1 were calculated, in a supercell of 114 atoms whose images lie 9.3 Å apart. There, at one mean-value k-point, away from Γ, VASP relaxed twelve defect structures with PBEsol, and then, with r²SCAN, the best at each charge that the defect held. A relaxation stops, often at its first step in the second functional, once it is predicted to gain under 4 meV more in the first or 8 meV in the second, and that gain is counted. One that runs out of steps may have up to 50 meV left. The size correction (after Kumagai and Oba) uses a static permittivity of 25 to 35 by axis. Of three sites it is on the one that is lowest at a charge of +1, by 0.04 and 0.04 eV in PBEsol. Its other charges were started only there, and on another site its levels may differ. Of the eleven sites that Sc has, only three were calculated.", "Only the nearest neighbours are listed, so longer bonds may be left out. In such a compound of Nb, HSE06's gap may be too wide as well as too narrow, and the levels' depths err with it. The edges' error also passes into the formation energies of charged states, and of those with a shallow or localised carrier.", "The remaining notes are on the crystal's structure and ground state.", "In a wide-gap oxide of Ti, V, Nb, Ta, Mo or W, the gap in r²SCAN is typically 0 to 15% below the measured edge of absorption, by our tests."], "caution": "Some of these results are doubtful; see the notes after them.", "structure": {"cell": {"a": 7.866, "b": 7.887, "c": 7.921, "alpha": 71.33, "beta": 72.25, "gamma": 72.31}, "sites": [["Sc", "1a", 0, 0, 0], ["Sc", "1a", 0.02, 0.7955, 0.6767], ["Sc", "1a", 0.1776, 0.3567, 0.8835], ["Sc", "1a", 0.2123, 0.1602, 0.5556], ["Sc", "1a", 0.3159, 0.971, 0.2177], ["Sc", "1a", 0.4994, 0.4954, 0.4864], ["Sc", "1a", 0.5347, 0.2833, 0.176], ["Sc", "1a", 0.6789, 0.8613, 0.3817], ["Sc", "1a", 0.7099, 0.6495, 0.0634], ["Sc", "1a", 0.8231, 0.4649, 0.7112], ["Sc", "1a", 0.8914, 0.1789, 0.3511], ["Nb", "1a", 0.0995, 0.5815, 0.2858], ["Nb", "1a", 0.3928, 0.6759, 0.8419], ["Nb", "1a", 0.6062, 0.0791, 0.7762], ["O", "1a", 0.0194, 0.2416, 0.7842], ["O", "1a", 0.0208, 0.3498, 0.4033], ["O", "1a", 0.0982, 0.1642, 0.1095], ["O", "1a", 0.1123, 0.9897, 0.4583], ["O", "1a", 0.1904, 0.8041, 0.1544], ["O", "1a", 0.2032, 0.8935, 0.7818], ["O", "1a", 0.2502, 0.5063, 0.0333], ["O", "1a", 0.2794, 0.5882, 0.6887], ["O", "1a", 0.3298, 0.4332, 0.3643], ["O", "1a", 0.3787, 0.2137, 0.6912], ["O", "1a", 0.4371, 0.0641, 0.3713], ["O", "1a", 0.4749, 0.1511, 0.0073], ["O", "1a", 0.52, 0.7443, 0.285], ["O", "1a", 0.5157, 0.8382, 0.8952], ["O", "1a", 0.588, 0.6626, 0.6169], ["O", "1a", 0.6056, 0.4887, 0.9466], ["O", "1a", 0.6918, 0.3027, 0.6441], ["O", "1a", 0.6911, 0.4024, 0.2686], ["O", "1a", 0.742, 0.9841, 0.5552], ["O", "1a", 0.7774, 0.0793, 0.1919], ["O", "1a", 0.8303, 0.9384, 0.8685], ["O", "1a", 0.8809, 0.7072, 0.1903], ["O", "1a", 0.9333, 0.5636, 0.8676], ["O", "1a", 0.9698, 0.6586, 0.5079]], "relaxed_in": "r²SCAN", "starting_structure": "a calculated one from the Materials Project"}, "values": {"host_band_gap_eV": 4.8, "stable_charges": [1, 0], "transition_levels": [{"charges": "+1/0", "above_valence_band_eV": 3.94, "below_conduction_band_eV": 0.86}], "formation_energy_with_fermi_level_at_valence_band_top_eV": {"+1": -3.77, "0": 0.16}, "formation_energy_with_fermi_level_in_mid_gap_eV": -1.37, "growth_for_these_energies": {"favours_the_defect": "most", "chemical_potentials_from_elements_at_0_K_eV": {"Zr": -3.4, "Sc": -3.78}, "in_equilibrium_with": ["the phases into which the crystal would decompose, in its place", "solid Sc₂O₃ from the Materials Project", "solid ScNbO₄ from the Materials Project", "solid ZrO₂ from the Materials Project", "solid ScNb₃O₆ from our own calculations"]}, "unpaired_electrons": {"+1": 0, "0": 1}, "capture_of_a_carrier": {"charge_before": 0, "captures": "hole", "zero_phonon_line_eV": 3.94, "relaxation_energy_eV": 0.84, "mean_phonon_energy_meV": 80, "huang_rhys_factor": 10.5, "classical_barrier_to_nonradiative_capture_eV": 2.88, "emission_peak_if_radiative_eV": 3.1, "emission_width_at_300_K_eV": 0.64}}, "ground_state": {"method": "r²SCAN", "program": "our DFT code", "energy_above_hull_meV_per_atom": 8, "magnetic_order": "none"}, "notes_on_the_results": {"notes": ["Aligned by the mean electrostatic potential, HSE06's valence-band top lies 0.67 eV below r²SCAN's, and its conduction-band bottom 0.46 eV above r²SCAN's, whose gap is 3.67 eV with the supercell's settings. Unless it is said below, a deep level stays put while those edges move, so its depth changes by that edge's shift.", "At a charge of +1, it has 7 O at 2.02 to 2.39 Å, where Sc had 6 O at 2.01 to 2.20 Å. At a charge of 0, with one unpaired electron and 82% of the atoms' spin on one Nb, it has 7 O at 2.04 to 2.45 Å, where Sc had 6 O at 2.01 to 2.20 Å.", "These energies put the crystal 8 meV per atom above its competing phases of other formulas, which is within the functional's error, so it is taken as level with them, which narrows the chemical potentials' range or fixes them.", "At a charge of 0 the defect can capture a hole from the valence-band top, which frees 3.94 eV. The atoms then move, by 1.8 amu^½ Å in mass-weighted distance, and give 0.84 eV to phonons, so the emission peaks at 3.10 eV. Of that relaxation, 0.26 eV is the correction for the cell's size, mostly for the ions' polarisation beyond it. The motion and its forces are only those within the cell. By the forces that set off that motion, the phonons' mean energy is 80 meV, and so the Huang–Rhys factor is 10. That makes the band 0.61 eV wide at half its height in the cold, and 0.64 eV at 300 K. The two states' parabolas cross 2.9 eV up, which is the classical barrier to capture without light. Any error in HSE06's gap passes into these energies. Stiff modes rule the phonons' mean energy, so the Huang–Rhys factor is a lower bound. This isn't the light of a transition within Zr's own d or f shells, which wasn't calculated. The hole is taken from its band's edge, though by this method it first traps itself in this crystal, by 0.62 eV, which would lower the zero-phonon line by as much. In our tests in GaN, this method's emission peaks were 0.15 to 0.9 eV too low.", "Where Zr has a partly filled d or f shell, its levels are less sure, since r²SCAN misplaces such a shell. At a charge of −1 the extra electrons spread widely from each of the search's usual starting structures that settled in PBEsol, whose conduction band lies too low. A DX centre isn't ruled out.", "O₂ is taken as no richer than at 1000 K and 1 bar, and all else is at 0 K. With the Fermi level less than 3.77 eV above the valence-band top its energy is below zero, so it would form until it had pushed the Fermi level back."], "on_the_method": {"known_error": "Twenty donors' levels were 0.15 eV from measured ones on average, but the seven deeper than 0.1 eV were 0.4 off and the worst 1.4; formation energies were 0.5 eV off for Schottky and Frenkel pairs, nearly all in halides, and a like calculation of neutral oxygen vacancies was 0.8 eV off."}}, "run_times": {"this_property": ["Our DFT code, r²SCAN single point (38 atoms, 3×3×3 k-mesh): 71 s on 4 vCPUs (AMD EPYC).", "Our DFT code, HSE06 single point with band energies (38 atoms, 12 k-points, bands at 3 k-points): 5.1 min on 16 vCPUs (Intel Xeon).", "Our DFT code, r²SCAN single point with band energies (38 atoms, 60 k-points, bands at 4 k-points): 29 s on 16 vCPUs (AMD EPYC).", "Our DFT code, r²SCAN DFPT Γ-point phonons, permittivity and Born charges with their ground state (38 atoms, 3×3×3 k-mesh, further k-points of its own for the field's response): 4.9 min on 16 vCPUs (AMD EPYC).", "pydefect, finite-size charge corrections, 14 runs: 2 to 4 s each on 4 vCPUs (AMD EPYC), summing to 43 s.", "Its runs, timed or not, include those on the perfect crystal, and any on an element, but not those behind its hull of competing phases."]}}